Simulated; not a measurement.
{"material": "amorphous SiO₂/largely crystalline HfO₂ with an oxide layer of 50% Ac and 50% Zr", "family": "dipole layers between amorphous silica and largely crystalline hafnia", "design": {"dopant": "Zr", "codopant": "Ac", "share": 50}, "added_cations_1e14_per_cm2": {"Ac": 3.63, "Zr": 3.63}, "method": "Learned potentials made this structure. NEP89 quenched the two films, and PET-MAD relaxed them, and then, with every mass set to 25 u, melted the middle of the stack at 5000 K, held it at 3200 K for 4.5 ps, cooled it to 1400 K in 9 ps and then to 100 K, and relaxed it. r²SCAN at 500 eV (PAW, Γ point, dipole correction) then relaxed it for up to 12 steps, towards 0.12 eV/Å. Atoms tagged 0 stayed where the potentials put them, and those tagged 2 moved as one body. The undoped stacks' and crystalline oxides' values were calculated beforehand in the DFT code, with the same PAW files. A threshold shift is the vacuum step of a blank, which is the same stack with a layer of HfO₂, less this stack's.", "check_against_measurements": "This method missed its check: for six elements, differences between mean shifts were 0.32 V off, where 0.25 was allowed and predicting no change gives 0.44. That supports a large change's direction, and not its size. The other quantities are unchecked. No measured shift was compared for Ac. No measured shift was compared for Zr.", "limits": "There is no silicon channel, gate metal or fixed charge, and the layer was put at the interface by hand. The potentials have no explicit long-range electrostatics. PET-MAD's energies favour large dipoles more than r²SCAN's do, so it probably exaggerates differences between layers. The slab's free faces can set its gap. The melt's height is fixed by an assumed volume for each oxide, which the added thickness mostly repeats.", "note": "This is one small glass. Its step scatters from glass to glass by 0.6 to 1.2 V, depending on the layer, so only the mean of many is a prediction. A state's shares are as the DFT code divides it among the atoms, and another division would give other shares.", "zero_of_the_shifts": "The blank only adds HfO₂ to HfO₂, which should shift nothing, yet its vacuum step lies 0.26 ± 0.05 V from that of the stack with no layer, for an unknown cause. So the zero of these shifts is unsure by about that much, and those from the blank were mostly more negative than the measured ones.", "threshold_shift_of_all_cells_V": {"mean": -0.488, "standard_error": 0.071, "cells": 126, "mean_from_the_stack_with_no_layer": -0.225}, "r2SCAN": {"vacuum_step_hafnia_less_silica_eV": 0.08, "slab_gap_eV": 3.666, "highest_filled_state_shares": {"Si": 0.0, "O": 0.95, "Hf": 0.04, "Zr": 0.0, "Ac": 0.0}, "lowest_empty_state_shares": {"Si": 0.37, "O": 0.6, "Hf": 0.0, "Zr": 0.0, "Ac": 0.02}, "threshold_shift_V": -1.588, "largest_force_left_eV_per_angstrom": 0.037, "dopants": {"Ac": {"effective_coordination_number": 6.44, "oxygen_bond_angstrom": 2.568, "share_of_its_oxygens_on_Si": 0.55, "share_of_its_oxygens_on_Hf": 0.5}, "Zr": {"effective_coordination_number": 4.89, "oxygen_bond_angstrom": 2.053, "share_of_its_oxygens_on_Si": 0.18, "share_of_its_oxygens_on_Hf": 0.59}}, "Si_O_Si_bridges": 42, "oxygens_on_one_Si": 11, "O_O_bonds": 0}, "structure_from_the_learned_potentials": {"cell_angstrom": [10.5, 10.5, 30.0], "elements": "Si O O O O O O Si O Si O O Si O Si Si O O O O O O O Si O Si Si Si O Si O O Si O Si O O O Si Si O O O O O O Si Si O O O O O O Si Si O O O O O Si Si O O O O Si O Si O Si O Hf Hf O Hf Hf Hf O O Hf Hf O O Hf Hf O Hf O O O O O O O Hf O Hf Hf O O O Hf O O O O O O Hf O O Hf O O O Hf O O O Hf O O O Hf O Hf O O O O O O O Hf Hf O Hf Hf O O O O O O Zr O O Zr O Zr O O O Ac Zr O Ac O O Ac O Ac O O", "tags": "0001010101010001011001101010100111000001011010011110001100101100101111101222212122212212112121222111122122112211111112222221122111212121122121111111111111111111111111", "positions_angstrom": [[4.192, 7.309, 6.463], [10.113, 2.678, 7.139], [5.676, 0.878, 5.341], [4.7, 6.06, 10.244], [7.445, 2.252, 6.846], [2.517, 8.427, 15.029], [2.158, 2.069, 6.617], [1.063, 8.742, 15.711], [2.629, 6.923, 6.235], [0.232, 2.539, 12.215], [1.363, 6.406, 8.564], [1.313, 7.175, 11.214], [7.486, 5.762, 8.797], [6.693, 7.176, 8.684], [5.198, 10.013, 6.16], [7.833, 0.444, 9.852], [8.448, 8.192, 6.596], [7.772, 4.997, 10.18], [5.866, 8.86, 14.571], [10.499, 6.681, 6.196], [5.989, 3.708, 5.473], [3.93, 2.547, 10.546], [8.336, 9.716, 13.758], [3.377, 1.341, 7.413], [7.869, 8.829, 16.236], [1.363, 6.176, 6.936], [8.624, 0.535, 12.897], [5.959, 2.256, 6.223], [3.876, 6.983, 12.868], [1.162, 3.162, 7.299], [6.44, 9.789, 7.181], [8.903, 5.599, 12.421], [0.86, 6.309, 10.038], [8.388, 0.218, 11.344], [8.837, 1.728, 7.444], [5.156, 6.067, 6.104], [8.263, 9.516, 8.999], [6.666, 4.734, 7.843], [5.213, 7.354, 9.301], [7.542, 5.872, 13.33], [4.788, 8.552, 5.557], [5.208, 1.111, 12.553], [5.262, 8.272, 10.692], [4.737, 2.256, 7.323], [6.28, 1.04, 10.046], [1.644, 3.34, 8.855], [6.424, 5.077, 6.249], [5.345, 1.922, 11.098], [5.624, 2.733, 14.761], [0.694, 3.623, 13.295], [9.37, 3.118, 11.456], [8.926, 6.031, 8.114], [8.643, 1.626, 9.051], [3.774, 10.405, 6.829], [6.147, 2.264, 13.325], [9.038, 4.654, 11.116], [4.245, 7.67, 8.06], [7.83, 5.786, 5.748], [6.182, 3.139, 11.902], [1.404, 4.589, 6.612], [0.06, 7.887, 14.75], [7.478, 8.668, 14.675], [8.938, 6.659, 6.603], [8.978, 0.225, 6.831], [10.114, 1.227, 13.052], [2.813, 1.052, 8.91], [10.379, 5.116, 10.3], [2.427, 2.284, 9.907], [1.369, 2.078, 11.126], [4.961, 6.918, 11.69], [0.88, 10.348, 15.92], [8.029, 9.513, 7.389], [4.256, 9.589, 20.772], [9.57, 1.505, 24.232], [4.322, 9.338, 23.131], [0.823, 7.899, 24.656], [6.07, 1.503, 24.233], [0.77, 3.128, 19.393], [9.57, 6.754, 24.231], [0.835, 1.668, 20.842], [2.572, 8.222, 22.839], [7.819, 9.341, 23.135], [2.571, 6.751, 24.228], [4.253, 4.341, 20.829], [0.817, 5.459, 24.598], [0.821, 4.088, 23.13], [9.513, 5.673, 20.546], [7.816, 5.461, 24.605], [2.557, 0.534, 20.546], [0.867, 9.61, 20.978], [7.822, 2.653, 24.658], [9.414, 7.099, 18.936], [6.071, 2.974, 22.843], [0.766, 8.035, 17.173], [7.822, 7.903, 24.659], [4.32, 7.9, 24.657], [7.819, 4.091, 23.133], [6.228, 9.672, 18.972], [7.845, 8.359, 19.526], [6.068, 0.555, 20.5], [7.782, 9.672, 21.053], [2.571, 2.971, 22.838], [4.318, 2.65, 24.657], [4.529, 8.228, 19.164], [7.816, 0.212, 24.607], [9.559, 0.252, 22.648], [6.204, 4.296, 18.942], [4.343, 1.633, 20.722], [0.823, 2.65, 24.656], [2.566, 0.247, 22.646], [2.575, 5.898, 20.528], [7.848, 6.918, 20.93], [4.442, 6.807, 20.689], [4.363, 7.599, 15.342], [9.794, 1.847, 18.865], [2.643, 7.44, 19.126], [9.499, 9.599, 19.109], [0.821, 9.338, 23.13], [9.569, 8.226, 22.843], [6.066, 0.251, 22.647], [0.817, 0.209, 24.6], [4.32, 4.089, 23.13], [2.567, 5.497, 22.646], [7.889, 1.925, 16.942], [9.61, 4.347, 18.964], [6.071, 6.752, 24.232], [6.065, 5.5, 22.645], [6.189, 5.653, 20.504], [0.425, 5.078, 15.828], [0.756, 6.874, 20.671], [4.321, 0.209, 24.603], [7.809, 1.648, 20.411], [6.072, 8.224, 22.844], [1.228, 2.772, 16.845], [9.558, 5.501, 22.646], [7.926, 2.944, 18.691], [9.581, 0.547, 20.509], [9.57, 2.976, 22.843], [2.571, 1.502, 24.23], [0.77, 8.378, 19.237], [4.32, 5.458, 24.602], [2.199, 4.74, 18.799], [7.853, 4.384, 20.991], [0.817, 4.369, 21.002], [7.956, 7.165, 14.233], [7.67, 1.674, 13.602], [2.105, 0.878, 17.173], [4.213, 3.802, 17.122], [7.937, 4.43, 16.886], [6.075, 4.323, 16.093], [7.451, 4.583, 14.283], [2.276, 4.591, 16.762], [2.107, 10.044, 18.774], [6.271, 7.106, 18.962], [4.496, 8.437, 17.117], [1.484, 6.296, 13.608], [4.441, 3.125, 19.174], [3.07, 5.845, 15.451], [6.081, 0.273, 16.667], [6.338, 6.341, 12.372], [5.917, 1.788, 18.727], [9.561, 3.008, 15.432], [3.833, 0.835, 16.511], [9.17, 6.648, 16.563], [5.73, 6.162, 15.751], [2.563, 2.069, 18.988]]}, "structure_after_r2SCAN": {"cell_angstrom": [10.5, 10.5, 30.0], "elements": "Si O O O O O O Si O Si O O Si O Si Si O O O O O O O Si O Si Si Si O Si O O Si O Si O O O Si Si O O O O O O Si Si O O O O O O Si Si O O O O O Si Si O O O O Si O Si O Si O Hf Hf O Hf Hf Hf O O Hf Hf O O Hf Hf O Hf O O O O O O O Hf O Hf Hf O O O Hf O O O O O O Hf O O Hf O O O Hf O O O Hf O O O Hf O Hf O O O O O O O Hf Hf O Hf Hf O O O O O O Zr O O Zr O Zr O O O Ac Zr O Ac O O Ac O Ac O O", "tags": "0001010101010001011001101010100111000001011010011110001100101100101111101222212122212212112121222111122122112211111112222221122111212121122121111111111111111111111111", "positions_angstrom": [[4.192, 7.309, 6.463], [10.113, 2.678, 7.139], [5.676, 0.878, 5.341], [4.741, 6.086, 10.266], [7.445, 2.252, 6.846], [2.651, 8.523, 14.86], [2.158, 2.069, 6.617], [1.2, 8.883, 15.519], [2.629, 6.923, 6.235], [0.282, 2.558, 12.149], [1.363, 6.406, 8.564], [1.45, 7.233, 11.162], [7.486, 5.762, 8.797], [6.693, 7.176, 8.684], [5.198, 10.013, 6.16], [7.829, 0.442, 9.843], [8.448, 8.192, 6.596], [7.817, 4.98, 10.153], [6.053, 8.94, 14.429], [10.499, 6.681, 6.196], [5.989, 3.708, 5.473], [3.968, 2.598, 10.47], [8.522, 9.742, 13.736], [3.377, 1.341, 7.413], [8.006, 8.847, 16.188], [1.363, 6.176, 6.936], [8.681, 0.555, 12.859], [5.959, 2.256, 6.223], [4.065, 7.092, 12.882], [1.162, 3.162, 7.299], [6.44, 9.789, 7.181], [9.025, 5.65, 12.338], [0.92, 6.341, 10.05], [8.4, 0.216, 11.316], [8.837, 1.728, 7.444], [5.156, 6.067, 6.104], [8.263, 9.516, 8.999], [6.666, 4.734, 7.843], [5.213, 7.354, 9.301], [7.665, 5.937, 13.24], [4.788, 8.552, 5.557], [5.221, 1.173, 12.479], [5.306, 8.327, 10.635], [4.737, 2.256, 7.323], [6.274, 1.027, 9.979], [1.644, 3.34, 8.855], [6.424, 5.077, 6.249], [5.376, 1.952, 11.029], [5.668, 2.843, 14.63], [0.78, 3.657, 13.178], [9.429, 3.121, 11.367], [8.926, 6.031, 8.114], [8.643, 1.626, 9.051], [3.774, 10.405, 6.829], [6.195, 2.319, 13.229], [9.104, 4.665, 11.07], [4.245, 7.67, 8.06], [7.83, 5.786, 5.748], [6.263, 3.153, 11.777], [1.404, 4.589, 6.612], [0.183, 8.006, 14.6], [7.642, 8.691, 14.627], [8.938, 6.659, 6.603], [8.978, 0.225, 6.831], [10.158, 1.264, 12.983], [2.813, 1.052, 8.91], [10.444, 5.143, 10.266], [2.457, 2.295, 9.892], [1.415, 2.035, 11.091], [5.087, 6.998, 11.672], [1.031, 10.495, 15.698], [8.029, 9.513, 7.389], [4.454, 9.763, 20.57], [9.768, 1.682, 23.993], [4.52, 9.515, 22.892], [1.022, 8.076, 24.416], [6.269, 1.68, 23.994], [0.961, 3.28, 19.167], [9.768, 6.931, 23.992], [1.025, 1.833, 20.609], [2.77, 8.399, 22.6], [8.018, 9.518, 22.895], [2.77, 6.928, 23.989], [4.449, 4.514, 20.619], [1.016, 5.636, 24.359], [1.019, 4.265, 22.89], [9.717, 5.847, 20.317], [8.014, 5.638, 24.365], [2.76, 0.702, 20.328], [1.065, 9.785, 20.75], [8.02, 2.83, 24.419], [9.637, 7.286, 18.76], [6.27, 3.151, 22.604], [0.955, 8.208, 16.998], [8.021, 8.079, 24.42], [4.519, 8.076, 24.418], [8.018, 4.268, 22.893], [6.392, 9.833, 18.763], [8.035, 8.536, 19.27], [6.256, 0.718, 20.279], [7.978, 9.834, 20.809], [2.77, 3.148, 22.598], [4.517, 2.827, 24.418], [4.71, 8.394, 18.957], [8.014, 0.389, 24.368], [9.757, 0.429, 22.408], [6.373, 4.469, 18.703], [4.538, 1.81, 20.54], [1.022, 2.827, 24.417], [2.765, 0.424, 22.407], [2.772, 6.058, 20.305], [8.036, 7.093, 20.682], [4.638, 6.979, 20.477], [4.513, 7.707, 15.171], [9.969, 2.026, 18.637], [2.834, 7.574, 18.912], [9.707, 9.781, 18.881], [1.02, 9.515, 22.891], [9.768, 8.403, 22.604], [6.265, 0.428, 22.408], [1.016, 0.386, 24.36], [4.519, 4.266, 22.891], [2.766, 5.674, 22.406], [8.03, 2.038, 16.786], [9.82, 4.538, 18.73], [6.27, 6.928, 23.992], [6.263, 5.677, 22.406], [6.381, 5.837, 20.264], [0.658, 5.153, 15.639], [0.962, 7.04, 20.478], [4.52, 0.385, 24.363], [8.001, 1.809, 20.205], [6.27, 8.401, 22.604], [1.421, 2.872, 16.708], [9.757, 5.678, 22.407], [8.091, 3.106, 18.506], [9.773, 0.714, 20.272], [9.769, 3.152, 22.604], [2.77, 1.679, 23.991], [0.973, 8.532, 19.04], [4.519, 5.634, 24.362], [2.416, 4.872, 18.598], [8.048, 4.549, 20.74], [1.019, 4.533, 20.769], [8.11, 7.202, 14.149], [7.68, 1.658, 13.532], [2.288, 0.974, 16.972], [4.401, 3.9, 16.937], [8.131, 4.521, 16.699], [6.253, 4.429, 15.935], [7.516, 4.615, 14.118], [2.503, 4.675, 16.583], [2.37, 10.164, 18.576], [6.451, 7.272, 18.737], [4.66, 8.59, 16.925], [1.618, 6.374, 13.549], [4.623, 3.274, 18.988], [3.271, 5.964, 15.323], [6.237, 0.381, 16.464], [6.505, 6.443, 12.244], [6.092, 1.948, 18.539], [9.797, 3.003, 15.362], [3.975, 0.97, 16.239], [9.404, 6.68, 16.443], [5.886, 6.265, 15.601], [2.769, 2.201, 18.784]]}, "run_times": ["melt and quench of 2 cells with the learned potential PET-MAD, 64 runs (166 atoms): 3,029 to 5,940 s each on 4 vCPUs (AMD EPYC, Intel Xeon).", "r²SCAN relaxation, 128 runs (166 atoms): 300 to 3,095 s each on 16 vCPUs (AMD EPYC, Intel Xeon).", "HSE06 single point, 4 runs (166 atoms): 790 to 1,558 s each on 16 vCPUs (AMD EPYC, Intel Xeon)."]}